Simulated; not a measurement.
{"formula": "LaYRh2B2N2", "space_group": "P4mm", "property": "plasma frequency and Fermi velocity", "method": {"name": "r²SCAN", "program": "The DFT code and BoltzTraP2 26.3.1", "known_error": "In our tests on 28 metals, its plasma frequencies missed the measured ones by 13% in the median and were mostly too high, most of all in the magnets Fe and FeSn, at 1.7 and 2.6 times the measured."}, "notes": ["BoltzTraP2 interpolated the bands from 1176 irreducible k-points. The sums over the Fermi surface are at 300 K, without spin–orbit coupling. The plasma frequency is Drude's, unscreened. All electrons are taken to have one mean free path λ, which isn't calculated. Correlations that make electrons heavier are left out."], "values": {"plasma_frequency_eV": 3.77, "rms_fermi_velocity_1e5_m_per_s": 5.71, "resistivity_times_mean_free_path_1e-16_ohm_m2": 21.2, "lowest_plasma_frequency_eV": 3.68, "highest_plasma_frequency_eV": 3.82, "resistivity_times_mean_free_path_along_best_axis_1e-16_ohm_m2": 20.0, "resistivity_times_mean_free_path_along_worst_axis_1e-16_ohm_m2": 24.1}, "structure": {"cell": {"a": 3.804, "c": 7.407}, "sites": [["La", "1a", 0, 0, 0], ["Y", "1b", 0.5, 0.5, 0.34], ["Rh", "2c", 0.5, 0, 0.6683], ["B", "1a", 0, 0, 0.5249], ["B", "1b", 0.5, 0.5, 0.822], ["N", "1a", 0, 0, 0.3272], ["N", "1b", 0.5, 0.5, 0.0223]], "relaxed_in": "r²SCAN", "starting_structure": "a calculated one from the Open Quantum Materials Database"}, "ground_state": {"method": "r²SCAN", "program": "dft", "energy_above_hull_meV_per_atom": 34, "magnetic_order": "none"}, "notes_on_the_results": {"notes": ["The plasma frequency is 3.82 eV in the ab plane and 3.68 along c, with a root mean square of 3.77. On their own k-mesh, these sums have 0.22 states per eV and atom at the Fermi level.", "The resistivity times λ is 20.0 × 10⁻¹⁶ Ω m² in the ab plane and 24.1 along c, with a harmonic mean of 21.2."]}, "run_times": {"this_property": ["r²SCAN single point with band energies, 2 runs (8 atoms, 400 k-points): 16 s (bands at 75 k-points) and 21 s (bands at 192 k-points) on 4 vCPUs (AMD EPYC).", "r²SCAN single point with band energies, 5 runs (8 atoms, 400 k-points): from 11 s (bands at 320 k-points) to 17 s (bands at 1,176 k-points) on 16 vCPUs (AMD EPYC), summing to 63 s.", "BoltzTraP2, band interpolation and Boltzmann transport, 4 runs (8 atoms, 5 bands): from 5 s (75 irreducible k-points) to 14 s (1,176 irreducible k-points) on 4 vCPUs (AMD EPYC), summing to 30 s.", "Together these used 21 vCPU-minutes."]}}